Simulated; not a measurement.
{"formula": "Gd2IrO6", "space_group": "P2_12_12_1", "property": "band gap", "method": {"name": "HSE06, without phonons or spin–orbit coupling", "program": "dft", "known_error": "In our one test on a magnet of a 4d or 5d metal HSE06's gap was about 2 eV wider than the measured one, and in 44 magnetic insulators of 3d metals it missed by 0.7 eV on average."}, "notes": ["Whether the gap is direct is judged in the zone of the magnetic cell, which is twice as large as the crystal's primitive cell and folds its bands.", "Spin–orbit coupling, which is left out, may change this gap.", "The remaining notes are on the crystal's structure and ground state.", "The magnetic orders were compared without spin–orbit coupling, which is strong on Ir, and can change which is lowest.", "r²SCAN can choose the wrong magnetic order, or give one to a crystal that really has none."], "caution": "The crystal's structure or ground state is in some doubt; see the notes after the results.", "structure": {"cell": {"a": 5.303, "b": 9.189, "c": 9.9}, "sites": [["Gd", "4a", 0.0232, 0.1022, 0.4652], ["Gd", "4a", 0.0379, 0.2183, 0.8689], ["Ir", "4a", 0.0447, 0.4962, 0.3534], ["O", "4a", 0.0703, 0.8477, 0.0232], ["O", "4a", 0.1597, 0.941, 0.2928], ["O", "4a", 0.1763, 0.6338, 0.8185], ["O", "4a", 0.1846, 0.6404, 0.2374], ["O", "4a", 0.2303, 0.1122, 0.0705], ["O", "4a", 0.2499, 0.589, 0.4956]], "relaxed_in": "r²SCAN", "starting_structure": "a guess, made by putting other elements into another crystal's structure, and relaxing or resizing it with learned potentials"}, "values": {"band_gap_eV": 2.22, "gap_type": "indirect, but nearly direct", "least_direct_gap_eV": 2.23, "band_gap_with_spin_orbit_eV": null}, "ground_state": {"method": "r²SCAN", "program": "dft", "energy_above_hull_meV_per_atom": 0, "band_gap_eV": 1.02, "band_gap_with_spin_orbit_eV": 0.81, "magnetic_order": "antiferromagnetic"}, "notes_on_the_results": {"notes": ["HSE06 with spin–orbit coupling isn't set up here for magnets. The change that the coupling makes in r²SCAN would leave a gap of 2.01 eV, but what it does to this partly filled shell there needn't hold in HSE06.", "The remaining notes are on the crystal's structure and ground state.", "The ground state's band edges weren't searched for again with spin–orbit coupling, so its gap with that may be too wide."]}, "run_times": {"this_property": ["HSE06 single point with band energies (72 atoms, 4 k-points, bands at 3 k-points, spin-polarised): 3.5 min on 32 vCPUs (AMD EPYC)."]}}